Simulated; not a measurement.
{"formula": "CsSbO3", "space_group": "R-3", "property": "band gap", "method": {"name": "HSE06, without phonons or spin–orbit coupling, but for the values that name the coupling", "program": "dft", "known_error": "In our tests on crystals other than halides to which it gave 4 to 6 eV, HSE06 missed 14 measured band gaps by 0.4 eV on average, nearly always too narrow, and 28 edges of absorption by as much, either way."}, "notes": ["HSE06's band edges were sought on its k-mesh, at points where the ground state's bands lie at or near their edges, and where its own levels pointed to a narrower gap. So a place that symmetry doesn't fix is usually taken from those bands, and is only rough.", "The change that spin–orbit coupling makes to the gap is from HSE06 made self-consistent with it.", "Coordinates of k are in the reciprocal axes of the conventional cell."], "structure": {"cell": {"a": 5.437, "c": 23.466}, "sites": [["Cs", "6c", 0, 0, 0.1211], ["Sb", "6c", 0, 0, 0.3335], ["O", "18f", 0.0006, 0.4045, 0.9513]], "relaxed_in": "r²SCAN", "starting_structure": "a calculated one from the Open Quantum Materials Database"}, "values": {"band_gap_eV": 4.38, "gap_type": "indirect", "valence_top_at": "near k = (0.61, −0.25, 0.81)", "conduction_bottom_at": "Γ", "least_direct_gap_eV": 4.57, "least_direct_gap_at": "Γ", "band_gap_with_spin_orbit_eV": 4.38, "least_direct_gap_with_spin_orbit_eV": 4.55}, "ground_state": {"method": "r²SCAN", "program": "dft", "energy_above_hull_meV_per_atom": 0, "band_gap_eV": 3.41, "band_gap_with_spin_orbit_eV": 3.41, "magnetic_order": "none"}, "run_times": {"this_property": ["HSE06 single point with band energies, 2 runs (10 atoms): 10 s (32 k-points, bands at 2 k-points) and 13 s (25 k-points, bands at 1 k-point) on 16 vCPUs (Intel Xeon).", "HSE06+SOC single point with band energies (10 atoms, 25 k-points, bands at 1 k-point): 69 s on 16 vCPUs (Intel Xeon).", "Together these used 25 vCPU-minutes."]}}